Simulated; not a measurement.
{"material": "amorphous LaScO₃", "nominal_atomic_percent": {"La": 20.0, "O": 60.0, "Sc": 20.0}, "how_its_cells_were_made": "The learned potential PET-MAD-S 1.6 cooled 6 melts of about 100 atoms (starting temperature 3600 to 4000 K) at 80 to 88 K/ps, with its pressure corrected to DFT's, to 45% of their starting temperature, and then to 300 K in a few ps. VASP, in r²SCAN+rVV10 without spin, then relaxed each glass's atoms and volume at 0 K. Springs kept the hot anions from pairing. So fast a quench leaves more disorder than a real glass has, and the composition may really crystallise or unmix.", "cell": "Number 6 of 6. One cell's values scatter about the glass's.", "atoms_in_the_cell": {"La": 20, "O": 60, "Sc": 20}, "structure": {"method": "A learned potential's quench, last relaxed in r²SCAN+rVV10 by our DFT code.", "cubic_cell_side_angstrom": 11.27, "positions_angstrom": {"La": [[5.94, 0.9, 8.4], [5.43, 3.67, 10.81], [9.05, 0.65, 1.65], [6.47, 9.9, 3.41], [0.84, 1.42, 4.2], [9.51, 6.83, 6.79], [0.58, 7.19, 3.62], [10.2, 4.0, 2.34], [4.59, 7.39, 8.7], [5.83, 3.82, 3.17], [7.6, 9.61, 10.23], [6.46, 4.39, 7.16], [2.64, 1.54, 0.78], [10.58, 3.54, 6.7], [9.03, 2.43, 9.97], [4.5, 9.81, 0.24], [8.02, 5.96, 10.22], [4.3, 7.17, 4.93], [1.81, 1.57, 8.42], [0.73, 4.48, 10.68]], "O": [[9.88, 10.1, 0.26], [10.99, 11.05, 5.65], [8.76, 4.79, 7.63], [8.2, 4.27, 3.94], [6.67, 5.22, 0.82], [2.44, 8.97, 1.4], [8.26, 10.35, 6.23], [8.45, 8.2, 8.39], [5.9, 9.6, 8.43], [4.97, 0.82, 10.64], [8.81, 10.01, 3.08], [10.9, 8.33, 5.5], [9.03, 7.73, 11.04], [10.86, 6.73, 8.73], [8.85, 1.92, 6.38], [3.16, 5.54, 6.79], [9.76, 1.9, 3.52], [6.13, 6.86, 6.88], [7.42, 2.17, 0.5], [6.93, 1.24, 3.16], [5.11, 0.56, 6.34], [2.14, 8.17, 7.57], [6.07, 2.97, 5.33], [3.11, 0.43, 4.61], [2.82, 3.06, 10.13], [1.81, 11.16, 10.48], [8.14, 7.92, 5.08], [11.15, 8.91, 2.38], [6.83, 10.56, 1.01], [9.67, 4.64, 10.87], [4.22, 2.77, 7.62], [1.18, 6.01, 1.32], [2.53, 5.99, 3.9], [4.74, 8.56, 2.65], [7.42, 7.84, 2.26], [11.12, 9.8, 8.22], [1.5, 3.39, 1.54], [5.93, 7.84, 10.87], [8.28, 0.29, 8.97], [10.41, 2.21, 0.56], [0.41, 3.85, 4.17], [3.29, 8.61, 10.08], [3.56, 3.61, 4.12], [5.11, 5.16, 9.03], [5.36, 9.18, 5.5], [5.86, 6.07, 3.57], [2.42, 6.02, 9.67], [2.45, 10.78, 7.48], [0.77, 8.47, 10.63], [4.27, 11.27, 2.07], [2.46, 9.07, 4.83], [9.73, 6.5, 2.79], [6.9, 3.04, 9.05], [1.36, 0.07, 2.28], [10.78, 1.73, 8.28], [3.87, 5.97, 1.07], [4.58, 2.79, 1.5], [1.13, 4.13, 8.29], [0.36, 5.71, 6.11], [1.89, 2.53, 6.1]], "Sc": [[5.92, 1.1, 1.3], [0.97, 9.52, 6.39], [4.08, 2.14, 5.61], [1.36, 6.32, 7.81], [2.69, 4.82, 2.24], [2.04, 4.49, 5.28], [7.91, 6.48, 3.66], [10.36, 8.42, 9.58], [6.94, 8.83, 6.82], [3.27, 4.33, 8.5], [1.81, 9.58, 9.16], [9.54, 9.68, 4.87], [0.66, 9.97, 0.83], [8.04, 2.22, 4.61], [9.33, 8.42, 1.69], [2.33, 7.26, 0.19], [5.68, 6.93, 1.5], [9.6, 0.23, 7.38], [3.81, 10.43, 6.0], [2.91, 10.12, 3.05]]}}, "density": {"method": "The volume that VASP's r²SCAN+rVV10 gave after the learned potential's quench.", "known_error": "It was 4% from the measured density (root mean square) in 45 oxide glasses and dense films.", "g_per_cm3": 5.38}, "thermal_conductivity": {"method": "Calculated by the harmonic theory of Allen and Feldman, in r²SCAN+rVV10 without spin, by our plane-wave PAW DFT code. That relaxed the cell's atoms again at its volume, to 0.003 eV/Å, and found its force constants by perturbation theory, at 500 eV and Γ. They were interpolated to 4×4×4 wavevectors, with the long-ranged forces of the Born charges. A mode's diffusivity sums its couplings to the others by the heat flux, and we gave that sum's delta function a Gaussian's standard deviation of 1 meV, which is four spacings of the lower half of the modes. The modes have Bose–Einstein statistics, and the structure is frozen at every temperature. Anharmonicity, the long free paths of sound waves, any electrons' heat and a film's interfaces are left out.", "known_error": "It usually reads low, and it failed its check on films. For about 55 bulk oxide glasses at room temperature, it gave a median 0.8 of the measured value, and 0.65 to 1.1 for eight in ten. About a quarter of those were measured as diffusivities, which we multiplied by our own heat capacities. For 19 oxide and nitride films the median was 0.8 too, but that range was 0.5 to 1.6, and it predicted the changes between one laboratory's films no better than assuming none. In–Zn and In–Ga–Zn oxides read 0.45 to 0.75, and no oxide of Hf or Zr could be checked. Other temperatures are nearly unchecked, and the cold values can be much lower still, as Si₃N₄'s was at 100 K.", "at_300_k_w_per_m_k": 0.825, "along_x_y_and_z_at_300_k_w_per_m_k": [0.786, 0.857, 0.831], "by_temperature_w_per_m_k": {"100 K": 0.416, "150 K": 0.584, "200 K": 0.698, "250 K": 0.774, "300 K": 0.825, "400 K": 0.884, "500 K": 0.916, "600 K": 0.934}}, "dielectric_response": {"method": "Perturbation theory in r²SCAN+rVV10 by our DFT code, on a shifted 2×2×2 mesh, with the ions' part from the harmonic modes at Γ. One soft mode can dominate that part in a cell.", "known_error": "These weren't themselves checked against measurements. In 356 oxide cells both constants were a median 2% above those of a method in VASP, whose static constant erred by about 25% against measured oxides. That one was 1.6 to 1.8 times too high for five of nine films with much La or Zr, and only 0.4 to 0.6 of the four highest measured constants, those of Nb₂O₅, SrTa₂O₆, LaLuO₃ and a bismuth borate.", "electronic_dielectric_constant": 4.42, "static_dielectric_constant": 25.1, "mean_born_charges_e": {"La": 4.13, "O": -2.61, "Sc": 3.71}}, "run_times": ["r²SCAN+rVV10 relaxation, perturbation theory with a field and Allen–Feldman sums in our DFT code (100 atoms): 625 s on 16 vCPUs (AMD EPYC)."]}